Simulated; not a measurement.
{"what": "the Si 2p and O 1s XPS lines at a defect", "defect": "a vacancy of O", "place": "0.8 Å into the Si from interface 1, Si(001) under SiO₂", "stack": "SiO₂ on Si(001) (model 2)", "series": ["XPS lines: the O vacancy in a stack of SiO₂ on Si(001) (model 2), by its depth at interface 1, Si(001) under SiO₂"], "model": "The clean cell has 257 atoms and is 12.2 × 12.2 Å in the plane. It repeats 18 Å of Si and 12 Å of amorphous SiO₂, with no vacuum. In the plane the Si has r²SCAN's lattice constant (a = 5.444 Å). The film is one small, fully bonded network of about 2.2 g/cm³, which stands in for the glass. The channel's atoms with one, two and three bonds to O number 5, 4 and 3 at interface 1, and 3, 4 and 5 at interface 2. The cell is one of 48 networks that were annealed by switching bonds under a model of springs, with six H atoms on chosen sorts of site. The learned potential PET-MAD relaxed the lowest, and r²SCAN chose among eight for a low energy, a clean gap, a small field in the channel and a usual density. The cell was aged until 47 anneals and pushes with PET-MAD proposed nothing that r²SCAN put 0.01 eV lower. r²SCAN then relaxed its atoms and its period. A real interface has many local structures, and this is only one.", "method": "XPS binding energies by ΔSCF in VASP 6.6.1, with plane waves to 420 eV and PAW potentials, in the screened hybrid HSE06, the meta-GGA r²SCAN and the GGA PBEsol, each self-consistent. A binding energy is the total energy with one core electron taken from one atom, less the ground state's, with the atoms held. The valence electrons relax about the hole. The hole is spherical and has no spin, and the other core electrons are frozen, so there are no multiplets, spin–orbit splittings, satellites or widths. The structures were relaxed beforehand in our DFT code's HSE06. The runs have the one k-point (¼, ¼, ¼). The electron leaves the cell, and the hole's periodic images are removed by this study's own solution of Komsa and Pasquarello's model, with the layers' calculated optical permittivities. That leaves a lone hole at its nearest interface, with the thick layer on each side going on for ever, and with any layer of under 8.5 Å between them as it is. No layer has free carriers. The defect has the lowest form that a search found near its site, from starts that were built by rule or proposed by learned potentials. It's named as it was built, and its bonds show what it became. Only a few of the added and near atoms have a hole. Most near ones were picked for a bond to an added atom or for the largest change of their potential in our DFT code, so they aren't typical. Each charge has the spin that a search for lower electronic states found in our DFT code, and keeps it with the hole. Of the charges that stayed at the defect, those given are up to three that HSE06 has lowest as the Fermi level crosses the gap of Si, with the one at its top, and the neutral one of a bare O vacancy. None under −4 was tried, and those over +4 only for some impurities and added protons. The defect's own images are removed by that model too, with static permittivities, and its cell is lined up with the clean stack at the far atoms. The PAW files are H, O and Si_GW. VASP's warning from BRMIX comes once, as a charged cell's run starts from neutral atoms' densities, and is harmless there. Where mixing didn't settle, a run went on by direct minimisation, and any error from FEXCP is that first try's.", "known_errors": "Against measurements, this study's HSE06 values (r²SCAN's at metals) were off on average by 0.32 eV (28.4%) in 55 shifts of atoms at interfaces or defects (with the right sign in 50 of the 51 of 0.3 eV or more), 0.33 eV (12.1%) in 16 shifts between layers (with the right sign in 16 of the 16 of 0.3 eV or more) and 0.42 eV (42% of a typical shift of 1 eV) in 38 lines counted from another element's or from a metal's Fermi level. Our marks are 25% with nine right signs in ten for each of the first two groups, and 0.5 eV for the third. By those, the first misses. Without GeO₂'s values, whose miss led us to change Ge's PAW file, the first group was 0.29 eV (26.6%) off, and the first misses. 49 more measured values have no calculated one. A measured peak's assignment to a bonding is itself often inferred, and some were measured on another shell, as Ga's and Ge's 3d. Of the shifts in the first two groups, Si's 36 were 0.20 eV (10.8%) off; O's 12 were 0.50 eV (32.1%) off. As a test of the frozen core, HSE06's shifts between gas molecules were set against all-electron ΔSCF in PySCF: Si 2p was, on average over 5 shifts, 0.26 eV (12%) too large; O 1s was, on average over 15 shifts, 0.02 eV (1%) off. In r²SCAN, a cell of twice the area moved six shifts in three clean stacks by up to 0.04 eV (4% of a shift of 1 eV), and a 4 × 4 mesh of k-points by up to 0.01. A shift between two layers includes this model's interface dipole. Its error can only be judged from the band offsets, which have the functional's own error too. In our DFT code's HSE06 its barrier for holes from Si into amorphous SiO₂, as a mean over its interfaces, is 0.73 eV (16%) under the median of 4 laboratories' measurements. Over this study's defects the size checks average 0.02, 0.03 and 0.07 eV at charges 0, ±1 and ±2 (about 9, 3 and 6% of the initial-state changes), though far-reaching forms have none. At ±3 and ±4, where few have one, the correction for the defect's images averages 0.4 eV (25%). No higher charge has one, so those are the least sure. ", "conventions": "A shift is positive where the binding energy is higher, and counts from a layer's mean line in the clean stack: Si 2p from that of the Si and O 1s from that of the amorphous SiO₂. A mean line is that of the layer's regular inner atoms, with their mean initial state and the mean screening of up to three of them. A shift's initial-state part is that of the core's Kohn–Sham level in the ground state, and its final-state part is the rest, which comes from how the hole is screened. Each binding energy is calculated as a difference from the same line in a gas, and put on an absolute scale by the measured Si 2p at 107.3 eV in SiH₄ (as given in Ozaki, arXiv:1607.05544, 2016) and O 1s at 539.9 eV in H₂O (as given in Huang, J. Chem. Theory Comput., 20, 7990, 2024). A shift uses no measured value. The valence edge of Si is its bulk's, at the layer's middle in the clean stack, in each functional's own bands, and a crystal's includes spin–orbit coupling. Its distance from this cell's last filled level is our DFT code's, with r²SCAN's for PBEsol. A measurement from the Fermi level is higher by that level's height over the edge. An IAO charge is an atom's charge in our DFT code's intrinsic atomic orbitals, in HSE06, without the hole. Atoms keep their numbers in the clean stack. A depth counts from the plane that divides two layers, which an interface's own atoms can lie on either side of. Both interfaces are Si(001) under SiO₂. Added atoms follow the last. A change is an atom's binding energy with the defect, less its own in the clean stack. Places in Å count from the defect's centre, with z across the layers. A size check is what a cell of twice the area, relaxed again, would add to a line's initial-state part, going by the potential at that atom in our DFT code's HSE06. The values don't include it.", "mean_lines_of_the_clean_stack": [{"line": "Si 2p", "layer": "Si", "inner_atoms": 90, "of_which_a_hole_counts_in_the_mean": 1, "shift_eV": "the zero", "Si 2p binding energy from the valence edge of Si, eV": {"HSE06": 99.14, "r²SCAN": 99.29, "PBEsol": 99.61}, "standard_deviation_of_their_initial_state_shifts_in_PBEsol_eV": 0.09, "slope_of_the_layer's_initial_state_shifts_along_z_in_PBEsol_eV_per_nm": -0.01, "part of the line that is screening by the other layers, in the continuum model, eV": 0.02}, {"line": "Si 2p", "layer": "amorphous SiO₂", "inner_atoms": 15, "of_which_a_hole_counts_in_the_mean": 3, "shift_eV": {"HSE06": 4.08, "r²SCAN": 4.19, "PBEsol": 3.8}, "Si 2p binding energy from the valence edge of Si, eV": {"HSE06": 103.22, "r²SCAN": 103.48, "PBEsol": 103.42}, "standard_deviation_of_their_initial_state_shifts_in_PBEsol_eV": 0.16, "slope_of_the_layer's_initial_state_shifts_along_z_in_PBEsol_eV_per_nm": 0.08, "part of the line that is screening by the other layers, in the continuum model, eV": -0.25}, {"line": "O 1s", "layer": "amorphous SiO₂", "inner_atoms": 32, "of_which_a_hole_counts_in_the_mean": 3, "shift_eV": "the zero", "O 1s binding energy from the valence edge of Si, eV": {"HSE06": 532.24, "r²SCAN": 532.57, "PBEsol": 532.74}, "standard_deviation_of_their_initial_state_shifts_in_PBEsol_eV": 0.11, "slope_of_the_layer's_initial_state_shifts_along_z_in_PBEsol_eV_per_nm": 0.08, "part of the line that is screening by the other layers, in the continuum model, eV": -0.23}], "the_same_atoms_in_the_clean_stack": [{"atom": "Si128", "place": "1.5 Å into the Si from interface 1", "bonds_angstrom": {"O238": 1.649, "Si131": 2.311, "Si119": 2.331, "Si114": 2.358}, "iao_charge": 0.49, "Si 2p shift, eV": {"HSE06": 0.62, "r²SCAN": 0.64, "PBEsol": 0.55}, "parts_of_PBEsol's_shift_eV": {"initial_state": 0.18, "final_state": 0.37}}, {"atom": "Si5", "place": "1.3 Å into the Si from interface 1", "bonds_angstrom": {"O226": 1.615, "O238": 1.634, "Si111": 2.421, "Si120": 2.438}, "iao_charge": 1.03, "Si 2p shift, eV": {"HSE06": 1.71, "r²SCAN": 1.74, "PBEsol": 1.54}, "parts_of_PBEsol's_shift_eV": {"initial_state": 0.9, "final_state": 0.64}}, {"atom": "O215", "place": "1.0 Å into the amorphous SiO₂ from interface 1", "bonds_angstrom": {"Si153": 1.621, "Si133": 1.645}, "bond_angles_degrees": [132], "iao_charge": -0.91, "O 1s shift, eV": {"HSE06": -0.48, "r²SCAN": -0.49, "PBEsol": -0.5}, "parts_of_PBEsol's_shift_eV": {"initial_state": 0.16, "final_state": -0.66}}], "with_the_defect": [{"charge": "0", "net_spin_moment_mu_B": 0, "Fermi levels at which our DFT code's HSE06 has it lowest of the charges that stayed at the defect, in eV over the valence edge of Si where that layer comes nearest, in a gap of 1.13 eV": [0.0, 1.13], "place": "0.9 Å into the Si from interface 1", "new_bonds_angstrom": {"Si5–Si128": 2.45}, "atoms_with_a_hole": [{"atom": "Si128", "which": "1.3 Å from the defect's centre", "place": "1.5 Å into the Si from interface 1", "bonds_angstrom": {"Si131": 2.334, "Si119": 2.346, "Si114": 2.385, "Si5": 2.445}, "iao_charge": -0.15, "Si 2p shift, eV": {"HSE06": -0.15, "r²SCAN": -0.17, "PBEsol": -0.16}, "parts_of_PBEsol's_shift_eV": {"initial_state": -0.19, "final_state": 0.03}, "change_eV": {"HSE06": -0.77, "r²SCAN": -0.81, "PBEsol": -0.71}, "parts_of_PBEsol's_change_eV": {"initial_state": -0.37, "final_state": -0.34}, "size_check_eV": -0.03}, {"atom": "Si5", "which": "1.4 Å from the defect's centre", "place": "1.3 Å into the Si from interface 1", "bonds_angstrom": {"O226": 1.641, "Si111": 2.443, "Si128": 2.445, "Si120": 2.478}, "iao_charge": 0.57, "Si 2p shift, eV": {"HSE06": 1.2, "r²SCAN": 1.19, "PBEsol": 1.06}, "parts_of_PBEsol's_shift_eV": {"initial_state": 0.85, "final_state": 0.21}, "change_eV": {"HSE06": -0.51, "r²SCAN": -0.55, "PBEsol": -0.48}, "parts_of_PBEsol's_change_eV": {"initial_state": -0.05, "final_state": -0.43}, "size_check_eV": -0.01}, {"atom": "O215", "which": "4.3 Å from the defect's centre", "place": "0.9 Å into the amorphous SiO₂ from interface 1", "bonds_angstrom": {"Si153": 1.617, "Si133": 1.638}, "bond_angles_degrees": [145], "iao_charge": -0.91, "O 1s shift, eV": {"HSE06": -0.45, "r²SCAN": -0.46, "PBEsol": -0.48}, "parts_of_PBEsol's_shift_eV": {"initial_state": 0.2, "final_state": -0.68}, "change_eV": {"HSE06": 0.03, "r²SCAN": 0.03, "PBEsol": 0.03}, "parts_of_PBEsol's_change_eV": {"initial_state": 0.03, "final_state": 0.0}, "size_check_eV": 0.0}], "near_atoms_angstrom": {"Si128": [0.54, -1.04, -0.62], "Si5": [-0.55, 1.15, -0.49], "O226": [-0.73, 1.59, 1.08], "Si119": [-1.14, -2.19, -1.78], "Si131": [1.42, -2.58, 0.89], "Si111": [1.2, 2.48, -1.56], "Si114": [2.55, -0.82, -1.88], "Si120": [-2.69, 1.23, -1.73], "O191": [0.52, -2.78, 2.22], "Si153": [-1.68, 2.64, 1.86], "Si109": [-1.87, -0.43, -3.16], "O221": [2.88, -2.05, 1.41], "Si102": [1.86, 0.93, -3.21], "O183": [-2.96, -2.53, 1.09], "Si127": [3.27, 2.38, -0.28], "O202": [1.57, 1.98, 3.41], "O215": [-3.21, 2.13, 1.8]}, "PBEsol's initial-state changes of the near atoms' lines, with no hole, eV": {"Si128 2p": -0.37, "Si5 2p": -0.05, "O226 1s": 0.14, "Si119 2p": 0.1, "Si131 2p": 0.18, "Si111 2p": 0.09, "Si114 2p": 0.11, "Si120 2p": 0.08, "O191 1s": 0.0, "Si153 2p": 0.1, "Si109 2p": -0.08, "O221 1s": 0.01, "Si102 2p": -0.02, "O183 1s": 0.0, "Si127 2p": 0.0, "O202 1s": 0.0, "O215 1s": 0.03}}], "agreement_of_the_functionals_on_the_changes": {"margin": 0.1, "all methods": {"on_each_atom's_sign": {"agree": 2, "disagree": 0, "too_close_to_tell": 1}, "on_each_pair's_order": {"agree": 3, "disagree": 0}}, "r²SCAN against HSE06": {"on_each_atom's_sign": {"agree": 2, "disagree": 0, "too_close_to_tell": 1}, "on_each_pair's_order": {"agree": 3, "disagree": 0}, "mean_difference": -0.0267, "mean_absolute_difference_as_percent_of_the_mean_size": 6.1, "mean_absolute_difference_in_changes_between_atoms_as_percent_of_their_mean_size": 5.0}, "PBEsol against HSE06": {"on_each_atom's_sign": {"agree": 2, "disagree": 0, "too_close_to_tell": 1}, "on_each_pair's_order": {"agree": 3, "disagree": 0}, "mean_difference": 0.03, "mean_absolute_difference_as_percent_of_the_mean_size": 6.9, "mean_absolute_difference_in_changes_between_atoms_as_percent_of_their_mean_size": 7.5}}, "median minutes for one hole on 32 CPUs, with each functional starting from the last one's orbitals": {"PBEsol": 3.4, "r²SCAN": 3.8, "HSE06": 15.9}, "run_times": ["single points of the ground state in VASP, in PBEsol, then r²SCAN, then HSE06, 2 runs (256 to 257 atoms): 2,164 to 2,711 s each on 32 vCPUs (AMD EPYC).", "single points with a core hole in VASP, in PBEsol, then r²SCAN, then HSE06, 13 runs (256 to 257 atoms): 1,110 to 2,345 s each on 32 vCPUs (AMD EPYC, Intel Xeon)."]}